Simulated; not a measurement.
{"formula": "Al2SiTe", "space_group": "I-42d", "property": "point defect", "of": {"defect": "Si on Te's site"}, "method": {"name": "r²SCAN+rVV10 supercell at one k-point, searched from several starting structures in PBEsol, corrected for its size, and set against HSE06's band edges", "program": "VASP 6.6.1, with our DFT code for the band edges and the permittivity, and pydefect 0.10.1 for the correction"}, "notes": ["Charges from +2 to −2 were calculated, in a supercell of 48 atoms whose images lie 11.1 Å apart. There, at one mean-value k-point, away from Γ, VASP relaxed 14 defect structures with PBEsol, and then, with r²SCAN+rVV10, the best at each charge that the defect held. A relaxation stops, often at its first step in the second functional, once it is predicted to gain under 4 meV more in the first or 8 meV in the second, and that gain is counted. One that runs out of steps may have up to 50 meV left. The size correction (after Kumagai and Oba) uses a static permittivity of 11.5 to 12.1 by axis.", "The remaining notes are on the crystal's structure and ground state.", "The gap in r²SCAN+rVV10 is typically 20 to 30% too narrow, by our tests.", "With spin–orbit coupling a gap in r²SCAN+rVV10 is usually too narrow, so it needn't be nearer the real one than the gap without."], "caution": "Some of these results are doubtful; see the notes after them.", "values": {"host_band_gap_eV": 1.58, "stable_charges": [0, -1, -2], "transition_levels": [{"charges": "0/-1", "above_valence_band_eV": 0.1, "below_conduction_band_eV": 1.48, "kind": "probably a shallow acceptor"}, {"charges": "-1/-2", "above_valence_band_eV": 0.45, "below_conduction_band_eV": 1.13}], "formation_energy_with_fermi_level_at_valence_band_top_eV": {"0": 2.57, "-1": 2.67, "-2": 3.12}, "formation_energy_with_fermi_level_in_mid_gap_eV": 1.54, "growth_for_these_energies": {"favours_the_defect": "most", "chemical_potentials_from_elements_at_0_K_eV": {"Si": 0.0, "Te": -0.88}, "in_equilibrium_with": ["the phases into which the crystal would decompose, in its place", "elemental Al", "elemental Si", "solid Al₇Te₁₀ from the Materials Project"]}, "unpaired_electrons": {"0": null, "-1": 1, "-2": 0}}, "structure": {"cell": {"a": 5.941, "c": 11.883}, "sites": [["Al", "8d", 0.2047, 0.25, 0.125], ["Si", "4a", 0, 0, 0], ["Te", "4b", 0, 0, 0.5]], "relaxed_in": "r²SCAN+rVV10", "starting_structure": "a calculated one from the Alexandria database"}, "ground_state": {"method": "r²SCAN+rVV10", "program": "our DFT code", "energy_above_hull_meV_per_atom": 41, "magnetic_order": "none"}, "notes_on_the_results": {"notes": ["Aligned by the mean electrostatic potential, HSE06's valence-band top lies 0.24 eV below r²SCAN+rVV10's, and its conduction-band bottom 0.11 eV above r²SCAN+rVV10's, whose gap is 1.22 eV with the supercell's settings. These values leave out spin–orbit coupling, which narrows the ground state's gap by 0.12 eV. Unless it is said below, a deep level stays put while those edges move, so its depth changes by that edge's shift.", "At a charge of 0 and −1 the hole has a wide orbital made of the band's own states, so that hole's energy is counted from the valence-band top, and moves with it from r²SCAN to HSE06.", "At a charge of −2, it has 4 Al at 2.44 Å, where Te had 4 Al at 2.74 Å. At a charge of −1, with one unpaired electron and 40% of the atoms' spin on three Si, it has 4 Al at 2.45 to 2.49 Å, where Te had 4 Al at 2.74 Å. At a charge of 0, it has 4 Al at 2.44 to 2.53 Å, where Te had 4 Al at 2.74 Å.", "These energies put the crystal 41 meV per atom above its competing phases of other formulas, so it is taken as level with them, which narrows the chemical potentials' range or fixes them.", "The following capture's numbers are only for information, and aren't settled, since a carrier has a wide orbital, which so small a cell confines. At a charge of −1 the defect can capture an electron from the conduction-band bottom, which frees 1.13 eV. The atoms then move, by 0.8 amu^½ Å in mass-weighted distance, and give 0.12 eV to phonons, so the emission peaks at 1.02 eV. Of that relaxation, 0.04 eV is the correction for the cell's size, mostly for the ions' polarisation beyond it. The motion and its forces are only those within the cell. They relax too little within the cell for the phonons' energy to be told from noise, but by a classical estimate the band is 0.18 eV wide at half its height at 300 K. As it came, that energy is 42 meV, for a Huang–Rhys factor of 2.8, which is only for information. The two states' parabolas cross 2.2 eV up, which is the classical barrier to capture without light. Any error in HSE06's gap passes into these energies.", "The spin isn't settled, since with two unpaired electrons the charge of 0 lies only about 0.08 eV higher than with none.", "With the Fermi level at the valence-band top, the formation energy is 3.28 eV at a charge of +2 and 2.80 eV at +1. By these runs those charges are never stable, and in a larger cell the defect may not keep them.", "With the Fermi level less than 0.02 eV below the conduction-band bottom its energy is below zero, so it would form until it had pushed the Fermi level back.", "The level (0/−1) is probably shallow, since nearly all of its depth is the correction for the cell's size. Each charge's spin was chosen at a k-point that splits degenerate levels, and in PBEsol unless another came close there, so a higher one may be the true one. Only the nearest neighbours are listed, so longer bonds may be left out."], "on_the_method": {"known_error": "This sort of defect wasn't checked systematically, but donors' levels deeper than 0.1 eV were 0.4 eV from measured ones on average, and anion vacancies' 0.6 eV; formation energies were 0.5 eV off for Schottky and Frenkel pairs, nearly all in halides, and a like calculation of neutral oxygen vacancies was 0.8 eV off."}}, "run_times": {"this_property": ["Our DFT code, r²SCAN single point, 2 runs (8 atoms): 4 s (75 k-points) and 9 s (200 k-points) on 4 vCPUs.", "Our DFT code, r²SCAN single point with band energies, 3 runs (8 atoms, 75 k-points): from 5 s (bands at 6 k-points) to 8 s (bands at 22 k-points) on 4 vCPUs, summing to 20 s.", "Our DFT code, HSE06 single point with band energies (8 atoms, 75 k-points, bands at 3 k-points): 58 s on 16 vCPUs (AMD EPYC).", "Our DFT code, r²SCAN single point with band energies (8 atoms, 5×5×5 k-mesh, bands at 4 k-points): 7 s on 4 vCPUs (AMD EPYC).", "Our DFT code, r²SCAN DFPT Γ-point phonons, permittivity and Born charges with their ground state (8 atoms, 147 k-points, 8×8×8 k-mesh for the density and further k-points of its own for the field's response): 28 s on 16 vCPUs (AMD EPYC).", "pydefect, finite-size charge corrections, 16 runs: 2 to 3 s each on 4 vCPUs, summing to 37 s.", "Its runs, timed or not, include those on the perfect crystal, and any on an element, but not those behind its hull of competing phases."]}}